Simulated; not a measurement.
{"material": "amorphous Sb₃₉Se₆₁", "nominal_atomic_percent": {"Sb": 39.0, "Se": 61.0}, "how_its_cells_were_made": "A learned potential (a NEP) cooled 6 melts of about 100 atoms (starting temperature 1200 K) at 0.7 K/ps, under 0.3 GPa, and another, PET-MAD, annealed them. VASP, in r²SCAN+rVV10 without spin, then relaxed each glass's atoms and volume at 0 K. The melts were cooled under a load, which was chosen to bring six trial glasses near their measured densities. So fast a quench leaves more disorder than a real glass has, and the composition may really crystallise or unmix.", "remarks": ["Some of these results are doubtful; see the notes after them."], "cell": "Number 4 of 5. One cell's values scatter about the glass's.", "atoms_in_the_cell": {"Sb": 40, "Se": 62}, "structure": {"method": "A learned potential's quench, last relaxed in r²SCAN+rVV10 by our DFT code.", "cubic_cell_side_angstrom": 14.56, "positions_angstrom": {"Sb": [[7.94, 1.69, 14.3], [11.63, 5.53, 13.03], [11.61, 14.35, 8.23], [0.03, 13.47, 10.82], [11.76, 8.36, 2.33], [11.44, 2.33, 0.75], [4.18, 1.36, 8.89], [5.96, 8.14, 9.14], [3.63, 3.85, 5.96], [1.89, 10.57, 2.92], [5.72, 8.78, 2.44], [9.26, 2.08, 5.39], [1.68, 6.7, 3.33], [0.62, 3.82, 1.56], [2.07, 12.23, 13.87], [11.15, 13.46, 2.33], [7.17, 13.97, 3.13], [0.29, 9.67, 10.34], [7.45, 4.47, 7.81], [3.1, 0.05, 4.31], [12.01, 8.06, 8.13], [6.04, 8.27, 12.99], [8.93, 10.24, 0.1], [4.28, 7.74, 6.11], [0.78, 1.14, 7.63], [8.97, 9.99, 10.94], [4.48, 1.62, 1.1], [13.44, 12.04, 5.31], [11.28, 4.28, 7.46], [4.33, 3.15, 11.81], [5.17, 13.44, 12.05], [12.8, 11.08, 13.72], [3.38, 5.67, 14.47], [8.64, 7.81, 5.74], [11.02, 2.53, 10.91], [2.81, 6.68, 10.63], [9.21, 5.47, 1.86], [8.39, 14.24, 10.39], [5.23, 11.82, 5.74], [9.32, 11.85, 5.78]], "Se": [[6.21, 6.82, 0.75], [2.09, 4.18, 12.67], [11.4, 13.77, 5.0], [13.14, 0.85, 1.9], [9.24, 4.9, 13.87], [7.47, 13.75, 5.83], [2.88, 14.09, 7.55], [0.11, 8.8, 3.69], [7.15, 10.06, 6.5], [5.34, 6.63, 4.0], [5.19, 12.13, 3.21], [13.95, 13.09, 7.75], [7.19, 1.61, 11.83], [10.21, 0.48, 13.9], [11.94, 8.65, 14.31], [3.03, 10.2, 5.29], [8.8, 8.19, 12.9], [9.04, 8.1, 2.26], [2.39, 3.4, 8.24], [11.69, 2.95, 5.25], [12.0, 14.18, 10.84], [12.79, 2.76, 8.96], [3.34, 8.19, 12.73], [9.24, 1.61, 8.87], [3.24, 3.99, 2.09], [12.63, 11.35, 2.39], [5.76, 2.13, 7.0], [6.62, 14.06, 0.48], [0.99, 1.23, 10.31], [1.8, 2.23, 4.82], [5.67, 4.16, 13.71], [3.06, 11.99, 11.44], [12.48, 10.39, 11.12], [10.98, 8.99, 5.83], [2.48, 0.15, 1.73], [9.9, 12.27, 8.4], [3.33, 8.94, 1.42], [14.2, 9.38, 7.8], [0.62, 10.06, 13.91], [14.48, 4.86, 3.84], [8.75, 11.86, 2.78], [9.12, 1.39, 2.88], [0.26, 7.18, 11.01], [3.53, 0.81, 12.76], [0.69, 6.23, 0.58], [5.15, 5.67, 7.88], [6.29, 10.48, 14.55], [3.36, 8.71, 9.01], [9.41, 11.91, 12.58], [0.55, 13.39, 3.96], [11.76, 5.65, 2.09], [0.06, 13.85, 13.41], [13.11, 6.01, 7.01], [5.51, 1.56, 3.6], [12.88, 3.18, 13.22], [6.3, 10.19, 10.99], [8.0, 4.43, 5.25], [6.12, 6.39, 11.06], [5.97, 13.61, 9.47], [8.8, 6.93, 8.14], [2.08, 6.36, 6.07], [10.57, 5.18, 10.67]]}}, "density": {"method": "The volume that VASP's r²SCAN+rVV10 gave after the learned potential's quench.", "known_error": "It was about 4% under the measured density in 32 chalcogenide glasses and films.", "g_per_cm3": 5.25}, "thermal_conductivity": {"method": "Calculated by the harmonic theory of Allen and Feldman, in r²SCAN+rVV10 without spin, by our plane-wave PAW DFT code. That relaxed the cell's atoms again at its volume, to 0.003 eV/Å, and found its force constants by perturbation theory, at 300 eV and Γ. They were interpolated to 4×4×4 wavevectors. The long-ranged forces of the Born charges are left out in this cell, where the filled and empty levels at that k-point, which may be a defect's, lie within 0.5 eV, and the levels there are smeared by 0.05 eV. A mode's diffusivity sums its couplings to the others by the heat flux, and we gave that sum's delta function a Gaussian's standard deviation of 0.33 meV, which is four spacings of the lower half of the modes. The modes have Bose–Einstein statistics, and the structure is frozen at every temperature. Anharmonicity, the long free paths of sound waves, any electrons' heat and a film's interfaces are left out.", "known_error": "It usually reads low, and it failed its check on changes. For about 35 chalcogenide glasses and films at room temperature, it gave a median of about 0.75 of the measured value, and 0.6 to 1.15 for eight in ten. Most bulk selenides read about 0.7, as did Ge₂Sb₂Te₅, the best-measured film, while one laboratory's films and two Te-rich glasses mostly read high. It followed the changes among bulk Ge–Ga–Se glasses, but among like tellurides it did worse than assuming none. Other temperatures are unchecked, and many such glasses soften or crystallise below 600 K.", "cautions": ["Some of these results are doubtful; see the notes after them."], "at_300_k_w_per_m_k": 0.185, "along_x_y_and_z_at_300_k_w_per_m_k": [0.176, 0.174, 0.204], "by_temperature_w_per_m_k": {"100 K": 0.165, "150 K": 0.176, "200 K": 0.181, "250 K": 0.184, "300 K": 0.185, "400 K": 0.186, "500 K": 0.187, "600 K": 0.187}, "notes_on_the_results": {"cautions": ["In this cell, some interpolated modes away from Γ are imaginary, and are left out."]}}, "notes_on_the_results": {"remarks": ["1 of the 6 melts ended with crystallites or stacked layers, and is left out."]}, "run_times": ["r²SCAN+rVV10 relaxation, perturbation theory and Allen–Feldman sums in our DFT code (102 atoms): 1,036 s on 16 vCPUs (AMD EPYC)."]}